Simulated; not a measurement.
{"formula": "Na3Si17", "space_group": "Fd-3m", "property": "relaxed structure and ground state", "method": {"name": "r²SCAN", "program": "dft", "in_general": "The crystal is relaxed with density functional theory in a plane-wave PAW code, using r²SCAN, a meta-GGA functional, with spin. DFT starts from a learned potential's guess (PET-MAD or PET-OMat) where that lies near the starting structure, and from the starting structure too where the guess goes far. A few collinear magnetic orders are tried wherever a moment survives, and the relaxation keeps the starting symmetry unless such an order lowers it. All this is at 0 K, for perfectly ordered crystals, without zero-point energy, spin–orbit coupling, a Hubbard U or long-range dispersion forces."}, "values": {"volume_Å3_per_atom": 19.92, "density_g_per_cm3": 2.28, "formation_energy_eV_per_atom": 0.001, "cohesive_energy_eV_per_atom": 4.13, "band_gap_eV": 0.0, "magnetic_order": "none"}, "structure": {"origin_choice": 2, "cell": {"a": 14.716}, "sites": [["Na", "8a", 0.125, 0.125, 0.125], ["Na", "16d", 0.5, 0.5, 0.5], ["Si", "8b", 0.375, 0.375, 0.375], ["Si", "32e", 0.2821, 0.2821, 0.2821], ["Si", "96g", 0.0674, 0.0674, 0.8712]], "relaxed_in": "r²SCAN", "starting_structure": "a measured one from the Crystallography Open Database", "before_relaxation": {"space_group": "Fd-3m", "origin_choice": 2, "cell": {"a": 14.716}, "sites": [["Na", "8a", 0.125, 0.125, 0.125], ["Na", "16d", 0.5, 0.5, 0.5], ["Si", "8b", 0.375, 0.375, 0.375], ["Si", "32e", 0.282, 0.282, 0.282], ["Si", "96g", 0.0674, 0.0674, 0.8712]]}}, "measured": ["Measured at an unlisted temperature: a = 14.716 Å (Stefanoski et al., Crystal Growth & Design, 2013; COD 4507227). The relaxed volume is the same. In the measured cell, the relaxed fractional coordinates put every atom within 0.01 Å of its measured place."], "notes_on_the_results": {"notes": ["Relaxed Na₃Si₁₇: space group Fd-3m, 40 atoms in the primitive cell, 19.92 Å³ per atom, 2.28 g/cm³", "Neighbours: Na1 has 28 Si (12 at 3.92 and 16 at 4.00 Å). Na2 has 20 Si (2 at 3.19, 6 at 3.28 and 12 at 3.37 Å). Si1 has 4 Si at 2.37 Å and 4 Na at 3.19 Å. Si2 has 4 Si at 2.37 Å and 3 Na at 3.28 Å. Si3 has 4 Si (2 at 2.36, 1 at 2.37 and 1 at 2.40 Å) and 2 Na at 3.37 Å [2 more Na at 3.92 to 4.00 Å].", "Formation energy: 0.001 eV per atom, from bcc Na (space group Im-3m) and Si (space group Fd-3m).", "Magnetism: no moments survive from a start with parallel spins.", "Band gap (r²SCAN): none, so it is a metal. Its Fermi level lies about 0.8 eV above a gap of about 1.0 eV, with 6 electrons between them for every 40 atoms. The density of states at the Fermi level, averaged over about 0.1 eV, is 0.28 per eV per atom."]}, "run_times": {"this_calculation": ["The learned potential PET-MAD, first guess at the structure, which DFT may not use (40 atoms): 10 s on 4 vCPUs (Intel Xeon).", "r²SCAN single point (40 atoms, 16 k-points, spin-polarised): 22 s on 4 vCPUs (AMD EPYC).", "r²SCAN single point, 2 runs (40 atoms, 4×4×4 k-mesh, light settings): 8 s and 17 s (spin-polarised) on 16 vCPUs (AMD EPYC).", "r²SCAN relaxation, 2 runs (40 atoms): 9 s (4×4×4 k-mesh, 5 steps) and 14 s (5×5×5 k-mesh, 3 steps) on 16 vCPUs (AMD EPYC).", "r²SCAN single point with band energies (40 atoms, 4×4×4 k-mesh, bands at 32 k-points): 17 s on 16 vCPUs (Intel Xeon).", "Together these used 19 vCPU-minutes."]}}